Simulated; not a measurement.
{"formula": "C2I2F4", "space_group": "P2_1/c", "property": "Bader charges", "method": {"name": "r²SCAN+rVV10, with Bader's analysis of the density", "program": "our DFT code", "known_error": "In our tests on over 100 crystals, our DFT code's and VASP's mean charges of an element differed by 0.01 e in the median, and by about 0.3 e at most, in perchlorates, where our DFT code's match a calculation with all the electrons."}, "notes": ["A Bader charge is not an oxidation state: in a salt it's usually smaller, and in an alloy it also counts how the atoms share the space.", "Our own script averages the atoms' charges, and gives any maximum of the density on a bond between two like atoms of a non-metal or metalloid to those atoms.", "The values leave out spin–orbit coupling.", "The remaining notes are on the crystal's structure and ground state.", "In a crystal of molecules, the gap in r²SCAN+rVV10 was typically 35 to 45% narrower than by G₀W₀ in our tests.", "With spin–orbit coupling a gap in r²SCAN+rVV10 is usually too narrow, so it needn't be nearer the real one than the gap without."], "structure": {"cell": {"a": 6.505, "b": 5.833, "c": 9.496, "beta": 118.46}, "sites": [["C", "4e", 0.0801, 0.0468, 0.4676], ["I", "4e", 0.3149, 0.1885, 0.1256], ["F", "4e", 0.0509, 0.6359, 0.178], ["F", "4e", 0.2092, 0.6238, 0.9567]], "relaxed_in": "r²SCAN+rVV10", "starting_structure": "a calculated one from the Materials Cloud three-dimensional crystals database, as copied in the data set Massive Atomic Diversity"}, "values": {"mean_charges_e": {"C": 1.2, "I": 0.15, "F": -0.68}, "mean_basin_volumes_Å3": {"C": 4.9, "I": 44.6, "F": 14.9}}, "ground_state": {"method": "r²SCAN+rVV10", "program": "our DFT code", "energy_above_hull_meV_per_atom": 262, "magnetic_order": "none"}, "run_times": {"this_property": ["Our DFT code, r²SCAN+rVV10 single point with Bader charges (16 atoms, 120 k-points): 27 s on 16 vCPUs (Intel Xeon)."]}}